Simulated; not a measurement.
{"formula": "LiPuN2", "space_group": "I4_1/amd", "property": "magnetic ground state among collinear orders", "method": {"name": "r²SCAN", "program": "dft", "known_error": "On compounds of Ce, Yb and the actinides in our tests, it told rightly whether a magnet has a net moment or is an antiferromagnet in 29 of 41, and gave moments to 30 of 43 that have no magnetic order."}, "notes": ["The moments are spins alone, and a site's is that within a sphere whose radius is about 0.4 of its atom's shortest bond.", "The values with spin–orbit coupling rest on a further run, with no atom moved and the spins started along c. All the others leave it out. A small change in an actinide's spin doesn't show that the coupling matters little.", "The polarisation is averaged over about 0.1 eV.", "A partly filled 5f shell has several states in r²SCAN, and a calculation can end in one that is up to 0.1 eV per atom above the lowest, with another gap and another ranking of the magnetic orders. In our tests, r²SCAN's volumes for metals with moments on plutonium ran from 6% too small to 10% too large.", "The moments on plutonium are the spins alone, without the orbital moment, which opposes the spin and is usually as large or larger. The real moments on plutonium, and their order, may be quite different, and in many such metals they vanish.", "The fillings of the 5f orbitals in these states weren't compared, so some of the difference between them may not be a coupling of the spins.", "r²SCAN can give a metal moments that are too large, or that the real one lacks, and can choose the wrong order."], "caution": "Some of these results are doubtful; see the notes after them.", "values": {"magnetic_order": "ferromagnetic", "kind_of_order_is_decided_in_this_method": true, "net_moment_μB_per_formula_unit": 3.0, "magnetisation_T": 0.68, "site_moments_μB": {"Pu": 2.99, "N": -0.23}, "spin_polarisation_at_fermi_level_percent": 100, "whole_band_gap_of_the_insulating_spin_eV": 1.67, "with_spin_orbit": {"sizes_of_spin_moments_μB": {"Pu": 2.75, "N": 0.19}, "net_spin_moment_μB_per_formula_unit": 2.83}, "without_it_on_the_same_k_points": {"sizes_of_spin_moments_μB": {"Pu": 2.99, "N": 0.23}, "net_spin_moment_μB_per_formula_unit": 3.0}, "list_of_orders": [{"order": "parallel spins", "energy_meV_per_magnetic_atom": 0}, {"order": "spins opposed in half of the Pu–Pu pairs at 3.52 Å, none at 4.31 Å and half at 5.56 Å", "energy_meV_per_magnetic_atom": 34}, {"order": "spins opposed in all of the Pu–Pu pairs at 3.52 Å, none at 4.31 Å and all at 5.56 Å", "energy_meV_per_magnetic_atom": 44}, {"order": "spins opposed in 1/4 of the Pu–Pu pairs at 3.52 Å, half at 4.31 Å and half at 5.56 Å", "energy_meV_per_magnetic_atom": 59}, {"order": "spins opposed in half of the Pu–Pu pairs at 3.52 Å, all at 4.31 Å and half at 5.56 Å", "energy_meV_per_magnetic_atom": 194}]}, "structure": {"origin_choice": 2, "cell": {"a": 4.309, "c": 11.138}, "sites": [["Li", "4a", 0, 0.75, 0.125], ["Pu", "4b", 0, 0.25, 0.375], ["N", "8e", 0, 0.25, 0.1659]], "relaxed_in": "r²SCAN", "starting_structure": "a calculated one, made by putting other elements into a structure from the Materials Project or the Crystallography Open Database and relaxing it with the learned potential PET-OMat"}, "ground_state": {"method": "r²SCAN", "program": "dft", "energy_above_hull_meV_per_atom": 0}, "notes_on_the_results": {"notes": ["By their coarse meshes of k-points, the list's energies can be several meV off.", "The pairs that N bridges at over 140° are Pu–N–Pu at 4.31 Å (156°).", "This is the lowest state found from eight collinear starts. The list's distances and energies, per Pu, are from rougher runs with fewer k-points, on the structure relaxed from parallel spins. With the two compared states relaxed and with the full k-points, the best other state lies 31 meV per Pu higher. The list leaves out further states, from +136 up.", "It is a half-metal, with its gap in the minority spin. DFT can miss strong correlation in the 5f bands of plutonium, so the real states at the Fermi level may be quite different.", "Spin–orbit coupling takes the ground state's density of states at the Fermi level from 0.30 to 0.06 per eV per atom."]}}